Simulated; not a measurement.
{"formula": "Hf2Pt2AlBi", "space_group": "I-42d", "property": "dielectric response", "method": {"name": "r²SCAN perturbation theory, at 0 K", "program": "dft", "known_error": "In our tests of r²SCAN on salts of Pb or Bi, without spin–orbit coupling, the static permittivity was typically 17% from the measured one and up to 68% (12 crystals), and the electronic permittivity was typically 26% too low where it was over 10 (6 crystals)."}, "notes": ["The indices and the reflectance, at normal incidence, hold well below the gap and above the vibrations, and the polarisability is by Clausius and Mossotti's relation. A single permittivity is a mean over directions, and the single index and the reflectance follow from the mean electronic permittivity. The principal indices are listed lowest first, and the birefringence is their spread.", "Tensors have x along a and y in the plane of a and b, and a Born tensor is that of the atom at its site's listed position, with a row for each direction of the field.", "The listed frequencies are harmonic, at Γ and transverse, with each degenerate set given once. Stability away from Γ wasn't calculated.", "The static permittivity is for a cell that keeps its shape, so it leaves out any part from a piezoelectric strain.", "The remaining notes are on the crystal's structure and ground state.", "In an intermetallic compound, boride, carbide or silicide of a transition metal, the gap in r²SCAN can be too wide as well as too narrow.", "With spin–orbit coupling a gap in r²SCAN is usually too narrow, so it needn't be nearer the real one than the gap without."], "caution": "Some of these results are doubtful; see the notes after them.", "values": {"static_permittivity": 21.3, "electronic_permittivity": 16.8, "ionic_permittivity": 4.5, "refractive_index": 4.09, "principal_refractive_indices": [4.085, 4.085, 4.111], "birefringence": 0.026, "reflectance_below_the_gap": 0.369, "electronic_polarisability_Å3_per_formula_unit": 25.4, "static_permittivity_tensor": [[21.0, 0, 0], [0, 21.0, 0], [0, 0, 21.7]], "electronic_permittivity_tensor": [[16.7, 0, 0], [0, 16.7, 0], [0, 0, 16.9]], "born_charges_e": [{"site": "Hf", "mean": 2.53, "tensor": [[2.88, 0.41, 0], [0.34, 2.17, 0], [0, 0, 2.53]]}, {"site": "Pt", "mean": -3.85, "tensor": [[-3.85, 0, 0], [0, -3.84, -0.5], [0, -0.77, -3.85]]}, {"site": "Al", "mean": 1.65, "tensor": [[1.72, 0.28, 0], [-0.28, 1.72, 0], [0, 0, 1.51]]}, {"site": "Bi", "mean": 0.99, "tensor": [[0.92, -0.25, 0], [0.25, 0.92, 0], [0, 0, 1.13]]}], "infrared_active_frequencies_cm-1": [78, 97, 104, 105, 108, 123, 136, 156, 164, 171, 182, 271, 281, 281], "permittivity_that_each_adds": [0.13, 0.16, 0.03, 0.42, 0.04, 0.31, 0.41, 0.69, 0.84, 0.64, 0.28, 0.23, 0.13, 0.2], "other_optical_frequencies_cm-1": [82, 113, 114, 125, 139, 150, 152, 163, 299], "highest_polar_longitudinal_frequency_cm-1": 285}, "structure": {"cell": {"a": 6.335, "c": 12.632}, "sites": [["Hf", "8c", 0, 0, 0.245], ["Pt", "8d", 0.2301, 0.25, 0.125], ["Al", "4a", 0, 0, 0], ["Bi", "4b", 0, 0, 0.5]], "relaxed_in": "r²SCAN", "starting_structure": "a calculated one from the Open Quantum Materials Database"}, "ground_state": {"method": "r²SCAN", "program": "dft", "energy_above_hull_meV_per_atom": 0, "magnetic_order": "none"}, "notes_on_the_results": {"notes": ["The k-mesh may be coarse for the vibrations. It wasn't refined further, since a small error in their forces would change the static permittivity by under 4%.", "The least direct gap is only 0.98 eV in r²SCAN, whose gaps are usually too narrow, and spin–orbit coupling is left out, so the electronic permittivity and the figures that follow from it may be far off.", "Of the 4.50 that the ions add to the mean permittivity, 0.84 comes from the vibration at 164 cm⁻¹ (kinetic energy 71% Hf and 20% Pt), 0.69 from that at 156 cm⁻¹ (40% Bi, 33% Pt and 26% Hf) and 0.64 from that at 171 cm⁻¹ (70% Pt and 23% Hf). The lowest vibration that adds 0.1 or more is at 78 cm⁻¹ (44% Bi, 33% Hf and 22% Pt), and adds 0.13. The polar vibrations' mean frequency, weighted by what each adds and taken over inverse squares, is 142 cm⁻¹.", "The lowest optical vibration's kinetic energy is 44% Bi, 33% Hf and 22% Pt, and the highest one's 94% Al."]}, "run_times": {"this_property": ["r²SCAN DFPT Γ-point phonons, permittivity and Born charges with their ground state (12 atoms, 5×5×5 k-mesh, further k-points of its own for the field's response): 3.2 min on 16 vCPUs (Intel Xeon)."]}}